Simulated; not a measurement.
{"formula": "ZnInGaO4", "crystal": "ordered InGaZnO4", "space_group": "R3m", "property": "how much a point defect lowers the lattice thermal conductivity", "of": {"defect": "a vacancy on Zn's site", "site": "3a (0, 0, -0.0004)", "charge": -2, "unpaired_electrons": 0, "masses_amu": {"Zn": 65.4}, "1e20_per_cm3_as_percent_of_the_atoms": 0.12}, "series": ["Defects on Zn's site in ordered InGaZnO4, at a charge of −2, as scatterers of heat", "A vacancy on Zn's site in ordered InGaZnO4, at each charge, as a scatterer of heat", "A vacancy on Zn's site in different crystals, at a charge of −2, as a scatterer of heat"], "method": {"programs": "VASP 6.6.1 for the forces, phono3py 4.13 for three-phonon scattering and the Boltzmann equation, FourPhonon 1.3 for four-phonon scattering, and our own scripts for the sum over the three lowest branches, isotope scattering (by Tamura's formula), relaxations, force constants and T-matrix", "steps": ["The defect was relaxed in r²SCAN from only 3 starting structures, which ended within 0.01 eV of each other, and the lowest was kept, so a lower structure may have been missed. Its charge and spin were chosen to give a closed shell, and we haven't checked that this charge is the stable one at any Fermi level.", "It was relaxed in r²SCAN in supercells of 63 and 175 sites, and from r²SCAN's structure in HSE06 and in PBEsol in 63, each at that method's own lattice constants, in a uniform background charge. Its distances and stretching constants are given for the large supercell in r²SCAN, and for the small one in the other two.", "In each of those, force constants were calculated for the first neighbours of the vacant site, and for any far-moved or spin-bearing atoms and their neighbours, by moves of ±0.02 Å, with symmetry used for equivalent atoms. In r²SCAN's small supercell that was done for the nearest 14 atoms, out to about the second neighbours, and every method takes the outer ones' part from there. HSE06 and PBEsol take the change from the small supercell to the large one from r²SCAN. Further out, to about 9 Å, the change in the force constants comes from the defect's strain and the pure crystal's third-order constants.", "Each phonon's rate of scattering is the T-matrix's, which holds to all orders for one defect in an endless crystal (after Mingo and others, 2010). It's averaged over the defect's orientations, multiplied by the concentration, and added to the phonon's other rates. A rate that is given for a frequency is a weighted mean over the phonons within about 12% of it, each scaled to it as the fourth power (or within about 20% and as the square, for the pure crystal's). So near a sharp resonance it can be far from the rate at that very frequency. Mass and bonds interfere, so their separate parts don't add up to the whole. A resonance here is a frequency at which one scattering channel's phase shift rises through an odd multiple of π/2, where that channel scatters as strongly as it can. It may be sharp or very broad, and is counted only if the shift goes on by at least 0.1π before it falls back. The shifts are found with the crystal's spectrum smoothed over about 0.2% of its highest frequency, so a resonance that needs a sharper feature of that spectrum, such as a flat band's edge, isn't counted. In 200 tests on coarser grids of frequencies and wavevectors, 96% gave the same result within 3%. In the others the lowest resonance moved by up to 60%, or was found on only one grid.", "The pure crystal was relaxed in each method, at 0 K and with no thermal expansion. HSE06's was relaxed in r²SCAN with the hybrid's change in the forces and stress added, as found in a supercell of 63 atoms.", "Its harmonic force constants come from moving each atom by ±0.02 Å, in r²SCAN in a supercell of 224 atoms. HSE06's and PBEsol's are those, plus the method's own difference from r²SCAN in 63 atoms. Each supercell has one k-point, away from Γ, and a cutoff of 420 eV. The dipoles' long-range part has VASP's Born charges in PBEsol, and the electronic permittivity in r²SCAN from our DFT code. It's multiplied by 1.07 in HSE06 and 0.89 in PBEsol, as fitted to their distant force constants.", "Its third- and fourth-order constants were fitted to the forces in small, randomly shaken supercells, in r²SCAN and in PBEsol. HSE06 has no fit of its own. It takes r²SCAN's, with the third order multiplied by 0.97, the ratio of the two methods' cubic forces in one shaken supercell.", "The conductivity is the lattice's alone, with three-phonon, four-phonon and natural isotope scattering, and is a mean over directions unless one is named. Relaxation times were summed over a mesh of 4,761 wavevectors, except in the three lowest branches, which our own script summed over 6,000 distinct ones that crowd towards Γ. There the three- and four-phonon rates are interpolated, with the three-phonon ones near Γ calculated on meshes two and four times as fine. For longer waves than were calculated, both are taken to fall as the square of the frequency. What the full solution of the Boltzmann equation adds to the relaxation times' result was taken from a mesh of 729 wavevectors, and the tunnelling between branches was added."], "known_error": "This method missed our pass mark against measurements at 300 K. For 11 impurities that give few free carriers, r²SCAN's added thermal resistivity is typically off by a factor of 1.6, either way, where the mark was 1.5. The worst three are off by 2.5 to 3, and the conductivity itself typically by 22%. Of 21 pairs of their samples that differ clearly, 15 are in the right order. A twelfth impurity gave no result. No oxide is in that check. It's much worse for dopants that give free carriers. For five in Si, 3C-SiC and GaN, the measured added resistivity is typically four times r²SCAN's, and can be far more, probably because the carriers' own scattering is left out. So these values aren't those of a crystal with that many free carriers. The change in the force constants is cut off beyond the nearest atoms, in every method alike. Against r²SCAN's own forces for a frozen sound wave, on ten dopants, that put the bonds' part of the scattering off by about 10% in the middle of the acoustic band, and by a typical factor of 1.5 (2.7 at worst) at the lowest frequencies tested, either way. Against published calculations of 12 defects, r²SCAN's added resistivity is within 40% for nine. For three shallow dopants it's about two to four times smaller than theirs, which we haven't explained."}, "results": {"r²SCAN": {"mean_conductivity_at_300_K_without_free_carriers_W_per_m_K": {"pure": 24.6, "1e17 per cm³": 24.6, "1e18 per cm³": 24.5, "1e19 per cm³": 23.6, "1e20 per cm³": 18.6, "1e21 per cm³": 9.92}, "defects_per_cm3_that_lower_it_by": {"a tenth": 2.7e+19, "half": 5.2e+20}, "with_1e20_defects_per_cm3": {"fall_at_300_K_percent": 25, "added_thermal_resistivity_at_300_K_m_K_per_kW": 13, "other_conductivities_W_per_m_K": {"across c, at 300 K": {"pure": 27.8, "with_defects": 20.5}, "along c, at 300 K": {"pure": 18.2, "with_defects": 14.9}, "at 200 K": {"pure": 43.5, "with_defects": 29.0}, "at 400 K": {"pure": 17.2, "with_defects": 13.9}, "at 600 K": {"pure": 10.6, "with_defects": 9.2}, "with boundaries that limit free paths to 20 nm, at 300 K": {"pure": 5.76, "with_defects": 4.67}, "with boundaries that limit free paths to 100 nm, at 300 K": {"pure": 10.4, "with_defects": 7.51}, "with boundaries that limit free paths to 1000 nm, at 300 K": {"pure": 17.0, "with_defects": 11.9}}, "below_which_half_of_the_heat_is_carried_by_relaxation_times_at_300_K": {"frequency_THz": {"pure": 1.7}, "free_path_nm": {"pure": 180}}, "mean_scattering_rates_of_phonons_at_300_K_per_ns": {"0.5 THz": {"by_the_defects": 0.053, "in_the_pure_crystal": 1.8}, "1 THz": {"by_the_defects": 0.9, "in_the_pure_crystal": 8.0}, "1.5 THz": {"by_the_defects": 5.8, "in_the_pure_crystal": 21}, "2 THz": {"by_the_defects": 23, "in_the_pure_crystal": 37}, "3 THz": {"by_the_defects": 66, "in_the_pure_crystal": 130}, "4 THz": {"by_the_defects": 88, "in_the_pure_crystal": 170}}}, "lowest_resonance": {"frequency_THz": 2.4}, "the_neighbours_of_the_empty_site": [{"to": "1 O", "distance_Å": 2.06}, {"to": "3 O", "distance_Å": 2.22}, {"to": "1 O", "distance_Å": 2.58}], "Zn's_neighbours_in_the_pure_crystal": [{"to": "1 O", "distance_Å": 1.97, "stretching_constant_eV_per_Å2": 5.5}, {"to": "3 O", "distance_Å": 2.0, "stretching_constant_eV_per_Å2": 4.9}, {"to": "1 O", "distance_Å": 2.52, "stretching_constant_eV_per_Å2": -0.7}]}, "HSE06": {"mean_conductivity_at_300_K_without_free_carriers_W_per_m_K": {"pure": 25.5, "1e17 per cm³": 25.5, "1e18 per cm³": 25.4, "1e19 per cm³": 24.4, "1e20 per cm³": 19.3, "1e21 per cm³": 10.4}, "defects_per_cm3_that_lower_it_by": {"a tenth": 2.8e+19, "half": 5.3e+20}, "with_1e20_defects_per_cm3": {"fall_at_300_K_percent": 24, "added_thermal_resistivity_at_300_K_m_K_per_kW": 13, "other_conductivities_W_per_m_K": {"across c, at 300 K": {"pure": 28.7, "with_defects": 21.2}, "along c, at 300 K": {"pure": 19.1, "with_defects": 15.6}, "at 200 K": {"pure": 44.8, "with_defects": 29.9}, "at 400 K": {"pure": 17.8, "with_defects": 14.4}, "at 600 K": {"pure": 11.0, "with_defects": 9.54}, "with boundaries that limit free paths to 20 nm, at 300 K": {"pure": 5.88, "with_defects": 4.76}, "with boundaries that limit free paths to 100 nm, at 300 K": {"pure": 10.7, "with_defects": 7.71}, "with boundaries that limit free paths to 1000 nm, at 300 K": {"pure": 17.4, "with_defects": 12.2}}, "below_which_half_of_the_heat_is_carried_by_relaxation_times_at_300_K": {"frequency_THz": {"pure": 1.7}, "free_path_nm": {"pure": 180}}, "mean_scattering_rates_of_phonons_at_300_K_per_ns": {"0.5 THz": {"by_the_defects": 0.05, "in_the_pure_crystal": 1.7}, "1 THz": {"by_the_defects": 0.84, "in_the_pure_crystal": 8.2}, "1.5 THz": {"by_the_defects": 5.3, "in_the_pure_crystal": 20}, "2 THz": {"by_the_defects": 18, "in_the_pure_crystal": 35}, "3 THz": {"by_the_defects": 63, "in_the_pure_crystal": 120}, "4 THz": {"by_the_defects": 93, "in_the_pure_crystal": 170}}}, "lowest_resonance": {"frequency_THz": 2.6}, "the_neighbours_of_the_empty_site": [{"to": "1 O", "distance_Å": 2.07}, {"to": "1 O", "distance_Å": 2.19}, {"to": "2 O", "distance_Å": 2.21}, {"to": "1 O", "distance_Å": 2.61}], "Zn's_neighbours_in_the_pure_crystal": [{"to": "1 O", "distance_Å": 1.98, "stretching_constant_eV_per_Å2": 5.2}, {"to": "3 O", "distance_Å": 2.0, "stretching_constant_eV_per_Å2": 4.9}, {"to": "1 O", "distance_Å": 2.54, "stretching_constant_eV_per_Å2": -0.8}]}, "PBEsol": {"mean_conductivity_at_300_K_without_free_carriers_W_per_m_K": {"pure": 23.3, "1e17 per cm³": 23.3, "1e18 per cm³": 23.2, "1e19 per cm³": 22.3, "1e20 per cm³": 17.6, "1e21 per cm³": 9.43}, "defects_per_cm3_that_lower_it_by": {"a tenth": 2.7e+19, "half": 5.2e+20}, "with_1e20_defects_per_cm3": {"fall_at_300_K_percent": 24, "added_thermal_resistivity_at_300_K_m_K_per_kW": 14, "other_conductivities_W_per_m_K": {"across c, at 300 K": {"pure": 26.2, "with_defects": 19.4}, "along c, at 300 K": {"pure": 17.5, "with_defects": 14.2}, "at 200 K": {"pure": 41.0, "with_defects": 27.4}, "at 400 K": {"pure": 16.3, "with_defects": 13.2}, "at 600 K": {"pure": 10.2, "with_defects": 8.82}, "with boundaries that limit free paths to 20 nm, at 300 K": {"pure": 5.48, "with_defects": 4.45}, "with boundaries that limit free paths to 100 nm, at 300 K": {"pure": 9.81, "with_defects": 7.13}, "with boundaries that limit free paths to 1000 nm, at 300 K": {"pure": 16.0, "with_defects": 11.3}}, "below_which_half_of_the_heat_is_carried_by_relaxation_times_at_300_K": {"frequency_THz": {"pure": 1.6}, "free_path_nm": {"pure": 190}}, "mean_scattering_rates_of_phonons_at_300_K_per_ns": {"0.5 THz": {"by_the_defects": 0.061, "in_the_pure_crystal": 1.9}, "1 THz": {"by_the_defects": 1.0, "in_the_pure_crystal": 8.4}, "1.5 THz": {"by_the_defects": 6.5, "in_the_pure_crystal": 22}, "2 THz": {"by_the_defects": 29, "in_the_pure_crystal": 40}, "3 THz": {"by_the_defects": 64, "in_the_pure_crystal": 120}, "4 THz": {"by_the_defects": 87, "in_the_pure_crystal": 190}}}, "lowest_resonance": {"frequency_THz": 2.4}, "the_neighbours_of_the_empty_site": [{"to": "1 O", "distance_Å": 2.04}, {"to": "1 O", "distance_Å": 2.17}, {"to": "2 O", "distance_Å": 2.2}, {"to": "1 O", "distance_Å": 2.6}], "Zn's_neighbours_in_the_pure_crystal": [{"to": "1 O", "distance_Å": 1.97, "stretching_constant_eV_per_Å2": 5.4}, {"to": "3 O", "distance_Å": 2.0, "stretching_constant_eV_per_Å2": 4.7}, {"to": "1 O", "distance_Å": 2.52, "stretching_constant_eV_per_Å2": -0.7}]}}, "agreement": "At 300 K, 1e20 of these defects per cm³ lower the mean conductivity by 25% in r²SCAN, 24% in HSE06 and 24% in PBEsol. So the methods agree closely on the added resistivity, whose largest value is 1.10 times the smallest. The lowest resonance is at 2.4 THz in r²SCAN, 2.6 THz in HSE06 and 2.4 THz in PBEsol.", "structure": {"host": {"cell_in_Å": {"r²SCAN": {"a": 3.317, "c": 25.809}, "HSE06": {"a": 3.313, "c": 25.837}, "PBEsol": {"a": 3.317, "c": 25.791}}, "sites_in_r²SCAN": [["Zn", "3a", 0.0, 0.0, -0.0004], ["In", "3a", 0.0, 0.0, 0.2153], ["Ga", "3a", 0.0, 0.0, 0.4313], ["O", "3a", 0.0, 0.0, 0.0973], ["O", "3a", 0.0, 0.0, 0.3548], ["O", "3a", 0.0, 0.0, 0.507], ["O", "3a", 0.0, 0.0, 0.9232]], "starting_structure": "a calculated one from the Materials Project"}, "nearby_atoms_in_r²SCAN_in_Å_from_the_empty_site_with_x_along_a_and_y_in_the_plane_of_a_and_b": [["O", 0.0, 0.0, -2.06], ["O", -1.85, -1.07, 0.63], ["O", 0.0, 2.13, 0.63], ["O", 1.84, -1.07, 0.63], ["O", 0.0, 0.0, 2.58], ["Ga", -1.65, -0.95, 2.47], ["Ga", 0.0, 1.9, 2.47], ["Ga", 1.65, -0.95, 2.47], ["Zn", 1.63, -2.85, -0.01], ["Zn", 1.65, 2.84, -0.01], ["Zn", -1.65, 2.84, -0.01], ["Zn", 3.28, 0.01, -0.01], ["Zn", -3.28, 0.01, -0.01], ["Zn", -1.63, -2.85, -0.01]]}, "notes": {"on all the methods": ["These values are for this defect alone, spread at random, with no clusters or precipitates. The higher concentrations may be far more than the crystal can dissolve.", "A charged defect comes with free carriers or with other defects that balance its charge, and their own scattering is left out, as is any heat that carriers conduct. For a shallow dopant, the free carriers can scatter more than the dopant does.", "The charge's pull on the ions is included only within the supercell. In 16 tests in r²SCAN, carrying it on to 11 Å by Coulomb's law typically raised the added resistivity by about 10% (from −4 to +21%), so it's probably a little low here, unless other charges screen that pull. The rates at the lowest frequencies typically rose by half, and at most nearly threefold, while some others fell. In 56 more tests it moved the lowest resonance by over 10% in about a tenth, and at most by a factor of two.", "In r²SCAN the defect has less symmetry in the small supercell than in the large one. So where HSE06 and PBEsol split neighbours or stiffnesses that are alike in r²SCAN, that's probably their small supercell's doing.", "Spin–orbit coupling is left out.", "In r²SCAN, the added resistivity at 1e20 per cm³ changes by 0.12% without the finest mesh of wavevectors, by relaxation times, and by 15% if the second neighbours' own force constants come from the strain alone.", "The real material's atoms are disordered, which scatters phonons strongly. This ordered model conducts much better, so a defect lowers its conductivity by a larger share.", "The pure crystal's own force constants and scattering rates were calculated once beforehand, in 1,491 core-hours, which the runs below leave out.", "VASP prints its BRMIX warning once in a charged cell's first, rough run, since that starts from neutral atoms' density. That one is harmless."]}, "run_times": ["r²SCAN relaxation in VASP, 3 runs (62 atoms): 869 to 1,530 s each on 16 vCPUs (AMD EPYC, Intel Xeon).", "r²SCAN force constants in VASP, 2 runs (62 atoms): 1,825 to 2,291 s each on 16 vCPUs (AMD EPYC).", "the change in the force constants, and the supercell's stability, 4 runs: 2 s each on 4 vCPUs (AMD EPYC, Intel Xeon).", "r²SCAN relaxation in VASP, 2 runs (174 atoms): 1,091 to 1,693 s each on 32 vCPUs (AMD EPYC).", "r²SCAN force constants in VASP, 3 runs (174 atoms): 2,323 to 2,875 s each on 32 vCPUs (AMD EPYC).", "the T-matrix, and the Boltzmann equation in phono3py, 3 runs: 152 to 203 s each on 16 vCPUs (AMD EPYC, Intel Xeon).", "the scattering's phase shifts, for any resonances, 3 runs: 69 to 84 s each on 16 vCPUs (AMD EPYC, Intel Xeon).", "HSE06 relaxation in VASP (62 atoms): 1,023 s on 16 vCPUs (AMD EPYC).", "HSE06 force constants in VASP, 4 runs (62 atoms): 1,564 to 4,281 s each on 16 vCPUs (AMD EPYC).", "PBEsol relaxation in VASP (62 atoms): 183 s on 16 vCPUs (AMD EPYC).", "PBEsol force constants in VASP (62 atoms): 1,214 s on 16 vCPUs (AMD EPYC)."]}